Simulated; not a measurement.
{"fragment": "AlH(CH3)2", "formula": "AlC2H7", "covered_by": "Cl*, 6 in the cell, or 5.6 a nm²", "face": "RuAl(100)", "about": "Part of a network of reactions for the thermal atomic layer deposition of RuAl on itself. The slab was cut from the crystal at rev-vdW-DF2's lattice (a = 2.993 Å), and is 8.8 Å thick, with its lowest 57% of atoms held and Al outermost. In rev-vdW-DF2 it had the lowest surface energy of 8 endings of 5 low-index faces that aren't polar, each in its smallest cell, at chemical potentials midway between those of the film's equilibria with its two neighbouring solids. In rev-vdW-DF2's tests of this slab with Cl, CO and an adatom, a finer k-mesh than the energies' moved an energy of adsorption by up to 0.02 eV (0.9%), a wider cell (where the site was the same) by 0.02 eV (0.9%), and more held layers by 0.02 eV (1.2%), where the percentages are of those energies' mean size.", "method": "Plane-wave PAW DFT in our DFT code. rev-vdW-DF2 made the structures and vibrations, from starts that learned potentials proposed, and r²SCAN+rVV10, optB88-vdW and RPBE are single points on those structures. optB88-vdW is close kin to rev-vdW-DF2, so their agreement shows little. RPBE has no dispersion, so it binds large fragments too weakly, to the slab and to each other. A star marks what is adsorbed. Energies are electronic, with no zero-point energy unless they say so. PET-MAD ran with D3 dispersion. The slab is Al48Ru36, with its lowest 48 atoms held, in a cell of 1.07 nm² by 27.5 Å, with a dipole correction. Its k-mesh is 2×2 shifted for structures and 3×3 for energies, which are extrapolated from a Gaussian smearing of 0.2 eV. Each energy had a search for lower electronic states. rev-vdW-DF2's also tested for a magnet, and the other methods have spin only where it found one. In a bond or a structure the slab's atoms are marked (s) and the layer's (l), and z is from the slab's highest atom under the layer alone. Atoms count as bonded within 1.22 times the sum of their covalent radii plus 0.1 Å, and hollows of different stacking aren't told apart. Wavenumbers are with the slab held still, so by the reduced mass the stretch of a bond to one of its atoms is too low, by up to about half where that atom is much the lighter. The layer is held still too, so the stretch of a heavy atom's bond to one of its light atoms can be several times too low. The layer's copies are spectators, and whatever the equation names is added to them. Every structure has that same count, which stay whole on the slab but are arranged anew, and its energy is taken against the layer alone, as its own search arranged it, which needn't be the lowest way. What is added can squeeze the spectators into the rest of a small cell, which can cost more than on a wide face at this coverage. Only a metal atom that is added, bare or in a complex, may bond to spectators, and not if one of its ligands is their like. Any other bond to one counts as another species, and so as another step. Whether such a layer would form, or last at a process's temperature, isn't tested here.", "the_layer_alone_in_rev-vdW-DF2": {"copies_by_their_bonds": {"Cl to 1 Al": 3, "Cl to 2 Al": 3}}, "known_errors": ["Against 9 binding energies of H, O and small molecules on Ru, Rh and Ir, derived from measurements, the mean absolute error was 0.33 eV (29% of the mean size) in rev-vdW-DF2, 0.49 (43%) in r²SCAN+rVV10, 0.33 (29%) in optB88-vdW and 0.29 (25%) in RPBE. In rev-vdW-DF2, all of them were too strong. RPBE's error is mostly that of NH₃ and two alkanes, which it binds too weakly or not at all. In rev-vdW-DF2, 7 differences between them of over 0.2 eV (0.61 on average) were 25% off, and 100% had the right sign. So rev-vdW-DF2 missed our pass mark (0.2 eV and 25%, with differences under 50% off and 85% right in sign). Trends between faces are barely tested. No measured case had a halogen, a precursor or a large ligand, or was on Mo or a compound.", "In all 26 whole reactions that were checked against tabulated enthalpies (of metal halides, carbonyls and RuO₄), all four methods put the way from the gaseous precursor to the film too far uphill, by a mean 1.6 to 1.9 eV a molecule (47% to 57% of the mean size). Their spread doesn't show this error, and how it's shared among the steps is unknown.", "That check is of clean faces. Among spectators only two values were checked, water's binding among O on Ru and CO's barrier to burning among O on Rh (with 0.44 of a layer, against the measured 0.5), and the mean absolute error was 0.18 eV (20% of the mean size) in rev-vdW-DF2, 0.33 (37%) in r²SCAN+rVV10, 0.18 (21%) in optB88-vdW and 0.27 (30%) in RPBE. These are too few for a pass.", "A lower arrangement may exist. A fragment that is no step's reactant has seldom had such a start.", "Of 161 random states and tops on covered faces, a search twice as long from another seed found one lower by over 0.1 eV for 29 (18%), by 1.12 eV at most, and only a higher one for 25. It found one for 1 of the 2 that had none.", "In 14 random cases with no spin in the narrower cells, VASP's r²SCAN+rVV10 gave the saddles' heights over their two ends within 0.008 eV of this program's on average (1.0% of their mean size), and 0.04 eV at worst."], "search": "The learned potential PET-MAD relaxed 56 starts, and then 48 changes to the lowest. The starts brought the free molecule down onto the layer or into a hole in it, or took its poses from the clean face, so a lower form may lie behind a barrier. Another learned potential relaxed the lowest again. DFT relaxed 5 of the proposed structures.", "reaction": "AlH(CH3)2(g) → AlH(CH3)2*", "its_energy_eV": {"covered": {"rev-vdW-DF2": -2.33, "r²SCAN+rVV10": -2.76, "optB88-vdW": -2.27, "RPBE": -1.01, "range": "1.75 eV, 84% of their mean size (0.49 eV without RPBE)", "signs": "agree"}, "clean": {"rev-vdW-DF2": -1.99, "r²SCAN+rVV10": -2.23, "optB88-vdW": -1.97, "RPBE": -1.28}}, "rise_from_the_clean_face_eV": {"rev-vdW-DF2": -0.33, "r²SCAN+rVV10": -0.53, "optB88-vdW": -0.3, "RPBE": 0.27, "range": "0.80 eV, 224% of their mean size (0.23 eV without RPBE)", "signs": "differ, but only by RPBE's"}, "entrance": "PET-MAD pressed the molecule through the layer onto the slab and lifted it off in several ways, and DFT relaxed only the highest point of the lowest one or two, with the height of its centre held and springs that keep its bonds from stretching far, which can raise it. A point whose layer then moved by over 0.8 Å is passed over, so the easiest way in may be lower. It lay 3.5 Å from the slab, and at -0.53 eV against the free molecule in rev-vdW-DF2. So no clear barrier over the gas was seen, but the potential may hide one further in.", "in_rev-vdW-DF2": {"bonded": "Al to 4 Al and 1 Ru; C to 1 Al (×2); H to 1 Al; Al to a spectator's Cl", "bonded_on_the_clean_face": "Al to 4 Al and 1 Ru; C to 1 Al; H to 1 Al", "bonds_to_the_slab_Å": {"Al1–Al(s)": [2.61, 2.63, 2.63, 2.84], "Al1–Ru(s)": [2.72], "C2–Al(s)": [2.23], "C6–Al(s)": [2.24], "H10–Al(s)": [1.7]}, "own_bonds_Å": {"Al1–C2": 2.09, "Al1–C6": 2.11, "Al1–H10": 1.76}, "bader_charge_e": -0.19, "bader_charges_e": {"Al1": 2.19, "C2": -0.95, "C6": -0.92}, "work_function_eV": {"the_layer_alone": 5.76, "with_it": 5.19}, "wavenumbers_cm-1": "163 194 196 212 228 249 269 276 284 429 472 528 534 660 695 811 1216 1226 1278 1368 1371 1373 1381 1468 2863 2865 2919 2944 3011 3014", "to_the_nearest_spectators_Å": ["Al1–Cl(l) 2.43", "H5–Cl(l) 2.58", "H9–Cl(l) 2.79"], "structure_Å": "Al1 0.00 0.00 1.39; C2 0.22 -1.94 2.12; H3 -0.69 -2.55 2.20; H4 0.26 -1.40 3.09; H5 1.12 -2.57 2.22; C6 -0.49 1.91 2.15; H7 -1.55 2.18 2.23; H8 -0.27 1.38 3.11; H9 0.15 2.80 2.26; H10 -1.73 -0.31 1.49; Ru(s) 0.16 0.04 -1.32; Al(s) -0.35 2.16 -0.07; Al(s) 2.34 0.42 -0.16; Al(s) -2.05 -0.41 -0.18; Al(s) 0.53 -2.11 -0.08; Cl(l) 2.29 0.37 2.12; Cl(l) 3.37 -3.83 2.13; Cl(l) 2.71 3.78 1.77"}, "run_times": ["a search for a fragment's layers with the learned potential PET-MAD (104 atoms): 2,814 s on 16 vCPUs (AMD EPYC).", "anneals by molecular dynamics, and relaxations with a learned potential, and not DFT (90 atoms): 114 s on one shared H100.", "relaxations with a learned potential, and not DFT, 2 runs (90 to 100 atoms): 2 s each on one shared H100.", "rev-vdW-DF2 relaxation of a slab in our DFT code, 10 runs (90 to 100 atoms): 58 to 348 s each on 16 vCPUs (AMD EPYC, Intel Xeon).", "rev-vdW-DF2 single point on a slab in our DFT code, with a search for lower electronic states, 5 runs (90 to 100 atoms): 28 to 742 s each on 16 vCPUs (AMD EPYC, Intel Xeon).", "a search for a fragment's poses with the learned potential PET-MAD (94 atoms): 849 s on 16 vCPUs (AMD EPYC).", "a search for a fragment's poses among spectators with the learned potential PET-MAD (100 atoms): 678 s on 16 vCPUs (Intel Xeon).", "r²SCAN+rVV10 single point on a slab in our DFT code, with a search for lower electronic states, 3 runs (90 to 100 atoms): 253 to 322 s each on 16 vCPUs (Intel Xeon).", "optB88-vdW single point on a slab in our DFT code, with a search for lower electronic states, 3 runs (90 to 100 atoms): 83 to 179 s each on 16 vCPUs (Intel Xeon).", "RPBE single point on a slab in our DFT code, with a search for lower electronic states, 3 runs (90 to 100 atoms): 25 to 72 s each on 16 vCPUs (AMD EPYC, Intel Xeon).", "rev-vdW-DF2 force constants of an adsorbate by finite differences in our DFT code, 2 runs (100 atoms): 538 to 755 s each on 16 vCPUs (AMD EPYC, Intel Xeon).", "rev-vdW-DF2 relaxation with a molecule's height held in our DFT code, with the learned potential PET-MAD choosing the steps, 2 runs (100 atoms): 131 to 242 s each on 16 vCPUs (AMD EPYC, Intel Xeon)."]}